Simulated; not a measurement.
{"formula": "FrIrCl6", "space_group": "R-3m", "property": "Bader charges", "method": {"name": "r²SCAN+rVV10, with Bader's analysis of the density", "program": "our DFT code", "known_error": "In our tests on over 100 crystals, our DFT code's and VASP's mean charges of an element differed by 0.01 e in the median, and by about 0.3 e at most, in perchlorates, where our DFT code's match a calculation with all the electrons."}, "notes": ["A Bader charge is not an oxidation state: in a salt it's usually smaller, and in an alloy it also counts how the atoms share the space.", "Our own script averages the atoms' charges, and gives any maximum of the density on a bond between two like atoms of a non-metal or metalloid to those atoms.", "Electrons between the atoms, as in an electride, count as an atom's unless the density has a maximum there.", "The values leave out spin–orbit coupling.", "The remaining notes are on the crystal's structure and ground state.", "Nearly all the compounds of Fr from which the hull is built are copies of like elements' compounds, so a missing competing phase is likelier than usual.", "Without a U, r²SCAN+rVV10 can turn an insulating oxide or halide with moments into a metal.", "The magnetic orders were compared without spin–orbit coupling, which is strong on Ir, and can change which is lowest.", "r²SCAN+rVV10 can give a metal moments that are too large, or that the real one lacks, and can choose the wrong order."], "caution": "The crystal's structure or ground state is in some doubt; see the notes after the results.", "values": {"mean_charges_e": {"Fr": 0.91, "Ir": 1.39, "Cl": -0.38}, "mean_basin_volumes_Å3": {"Fr": 42.9, "Ir": 13.5, "Cl": 29.3}}, "structure": {"cell": {"a": 6.703, "c": 18.034}, "sites": [["Fr", "3a", 0, 0, 0], ["Ir", "3b", 0, 0, 0.5], ["Cl", "18h", 0.1625, 0.8375, 0.427]], "relaxed_in": "r²SCAN+rVV10", "starting_structure": "a guess, made by putting other elements into another crystal's structure, with its cell estimated from like compounds, by learned potentials and a fit to DFT's volumes"}, "ground_state": {"method": "r²SCAN+rVV10", "program": "our DFT code", "energy_above_hull_meV_per_atom": 33, "magnetic_order": "ferromagnetic"}, "notes_on_the_results": {"notes": ["The remaining notes are on the crystal's structure and ground state.", "The Ir ions lie on a symmetry axis and, by a rough count from the net moment, may have their d level partly filled. Uniform strains that split it led to no clearly lower state, but no run started from a Jahn–Teller distortion that alternates from ion to ion. So r²SCAN+rVV10 could have missed a gap that needs such a distortion, or an order of the orbitals or charges.", "Spin–orbit coupling takes the ground state's density of states at the Fermi level from 0.53 to 0.39 per eV per atom.", "By the formula's charges, its Ir has four 5d electrons, and in an octahedron spin–orbit coupling usually leaves such an ion with no moment (J = 0). So the real crystal may well have no moments on Ir, and no order of them. In our tests K₂OsBr₆ and Ba₂YIrO₆ kept their moments even with the coupling, though both are really non-magnetic (Warzanowski et al., doi:10.1103/PhysRevB.108.125120, 2023; and Hammerath et al., arXiv:1707.06027, 2017)."]}, "run_times": {"this_property": ["Our DFT code, r²SCAN+rVV10 single point with Bader charges (8 atoms, 8×8×8 k-mesh, spin-polarised): 37 s on 16 vCPUs (Intel Xeon)."]}}